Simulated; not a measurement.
{"formula": "CsSbSe2", "space_group": "P2_1/c", "property": "orbital make-up of the electronic states", "method": {"name": "r²SCAN+rVV10, with Löwdin's projections of the states", "program": "our DFT code", "known_error": "In our tests on 61 crystals, our DFT code and VASP agreed within 0.05 eV on a centre and 1 point on a share nine times in ten, but another choice of orbitals often changes a share by 10 to 60% of itself, and typically moves a centre by 0.1 eV, or by 0.3 for an early metal's d and 0.7 for a metal's p."}, "notes": ["Our DFT code projects the states on free atoms' orbitals, made orthogonal by Löwdin's method, and our own script averages over energy, so counts and shares are approximate.", "A shell's centre is the mean energy of the middle 80% of its filled states, over all its element's atoms, and its marks are the means around their 10% and 90% points. Its count includes its share of the bonds, so a formally empty shell has one too.", "Energies are from the valence-band top, and states are counted down to −17 eV. A shell may have gaps between its marks, so its centre is a mean and needn't be a level. Weight in a distant band can pull a mark far out, and the centre too.", "The shares of the highest filled and the lowest empty state are means over any states that are degenerate with them. Those within 0.3 eV can differ, since a flatter band nearby can outweigh that state.", "The rest of the states lies in shells that aren't named, such as most elements' outer s, or in no orbital, as between the atoms. Most metals' empty p shells aren't projected on, so their neighbours' counts and shares take in part of that weight.", "The empty d shell of Cs isn't projected on, so the other atoms' shares take in part of that weight.", "These states are calculated without spin–orbit coupling, which would split Cs 5p, Sb 5p and Se 4p.", "The remaining notes are on the crystal's structure and ground state.", "A measured crystal that otherwise matches it is reported with a distortion to a lower symmetry, which the calculated one lacks.", "The gap in r²SCAN+rVV10 is typically 20 to 30% too narrow, by our tests."], "structure": {"cell": {"a": 7.571, "b": 10.191, "c": 7.477, "beta": 102.74}, "sites": [["Cs", "4e", 0.1655, 0.0614, 0.2881], ["Sb", "4e", 0.4096, 0.6692, 0.369], ["Se", "4e", 0.1724, 0.7476, 0.5453], ["Se", "4e", 0.3233, 0.07, 0.7964]], "relaxed_in": "r²SCAN+rVV10", "starting_structure": "a calculated one from the Materials Project"}, "values": {"filled_shells": {"Cs 5p": {"electrons_per_atom": 6.0, "centre_eV": -8.2, "lower_mark_eV": -8.5, "upper_mark_eV": -7.9}, "Sb 5s": {"electrons_per_atom": 1.8, "centre_eV": -8.43, "lower_mark_eV": -13.2, "upper_mark_eV": -2.0}, "Sb 5p": {"electrons_per_atom": 2.6, "centre_eV": null, "lower_mark_eV": null, "upper_mark_eV": -1.4}, "Se 4p": {"electrons_per_atom": 4.7, "centre_eV": -1.85, "lower_mark_eV": -4.8, "upper_mark_eV": -0.4}}, "shares_within_0.3_eV_of_the_valence_band_top_percent": {"Se 4p": 76, "Sb 5p": 11, "Sb 5s": 9, "the rest": 4}, "shares_within_0.3_eV_of_the_conduction_band_bottom_percent": {"Sb 5p": 39, "Se 4p": 33, "Sb 5s": 9, "the rest": 19}, "shares_of_the_highest_filled_state_percent": {"Se 4p": 75, "Sb 5p": 14, "Sb 5s": 8, "the rest": 3}, "shares_of_the_lowest_empty_state_percent": {"Sb 5p": 40, "Se 4p": 28, "Sb 5s": 9, "the rest": 22}}, "ground_state": {"method": "r²SCAN+rVV10", "program": "our DFT code", "energy_above_hull_meV_per_atom": 0, "magnetic_order": "none"}, "notes_on_the_results": {"notes": ["Part of Sb 5p lies far down, among the s bands, which pull its lower mark down to −10.4 eV, and can pull its centre too, which comes out at −3.61 eV, so neither is given as a value.", "The highest energy at which Cs 5p holds most of the states is −7.86 eV, with no empty range between that and the next filled states."]}, "run_times": {"this_property": ["Our DFT code, r²SCAN+rVV10 single point with density of states (16 atoms, 48 k-points, 384-point k-mesh for the density of states): 71 s on 16 vCPUs (AMD EPYC)."]}}